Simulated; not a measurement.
{"formula": "PbGe(PO4)2", "space_group": "C2/c", "property": "band gap", "method": {"name": "HSE06, without phonons or spin–orbit coupling, but for the values that name the coupling", "program": "dft", "known_error": "In our tests on 56 compounds of Tl, Pb or Bi, HSE06 without spin–orbit coupling missed the measured gap by 0.5 eV on average, and was usually too wide."}, "notes": ["The change that spin–orbit coupling makes to the gap is from HSE06 made self-consistent with it.", "In our tests on 16 gaps under 4 eV, HSE06 with the coupling was 0.2 eV narrower than measured on average, and it can be 1 eV narrower in an ionic crystal.", "Coordinates of k are in the reciprocal axes of the conventional cell."], "values": {"band_gap_eV": 5.89, "gap_type": "direct", "valence_top_at": "zone-boundary point k = (1, 0, 0)", "conduction_bottom_at": "zone-boundary point k = (1, 0, 0)", "least_direct_gap_eV": 5.89, "band_gap_with_spin_orbit_eV": 5.42, "least_direct_gap_with_spin_orbit_eV": 5.42}, "structure": {"cell": {"a": 16.518, "b": 5.065, "c": 7.979, "beta": 115.11}, "sites": [["Pb", "4e", 0, 0.673, 0.25], ["Ge", "4c", 0.25, 0.25, 0], ["P", "8f", 0.1494, 0.2395, 0.2649], ["O", "8f", 0.0554, 0.2852, 0.1173], ["O", "8f", 0.1515, 0.0272, 0.8641], ["O", "8f", 0.1694, 0.4643, 0.4105], ["O", "8f", 0.2234, 0.2309, 0.1996]], "relaxed_in": "r²SCAN", "starting_structure": "a calculated one from the Materials Cloud three-dimensional crystals database, as copied in the data set Massive Atomic Diversity"}, "ground_state": {"method": "r²SCAN", "program": "dft", "energy_above_hull_meV_per_atom": 0, "band_gap_eV": 4.89, "band_gap_with_spin_orbit_eV": 4.44, "magnetic_order": "none"}, "run_times": {"this_property": ["HSE06 single point with band energies (24 atoms, 16 k-points, bands at 4 k-points): 21 s on 16 vCPUs (AMD EPYC).", "HSE06 single point (24 atoms, 16 k-points): 11 s on 16 vCPUs (AMD EPYC).", "HSE06+SOC single point (24 atoms, 16 k-points): 82 s on 16 vCPUs (AMD EPYC).", "Together these used 30 vCPU-minutes."]}}